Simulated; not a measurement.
{"formula": "La3Ag2Al9", "space_group": "Immm", "property": "electric field gradients and quadrupole couplings", "method": {"name": "r²SCAN", "program": "dft", "known_error": "In our tests on 74 crystals, 83 quadrupole couplings of various elements lay typically 10% from the measured ones, and within 25% four times in five, though small ones can be far off."}, "notes": ["The gradients are for atoms at rest. Vzz is the tensor's principal value of largest size. A coupling is the size of eQVzz/h, for the isotope's tabulated quadrupole moment Q (Stone, IAEA, INDC(NDS)-0833, 2021). A site's number counts its element's sites in the structure's order."], "caution": "Some of these results are doubtful; see the notes after them.", "values": {"sites": {"La1": {"Vzz_1e21_V_per_m2": -3.71, "asymmetry": 0.11, "isotope": "139La", "quadrupole_coupling_size_MHz": 18.5, "highest_NQR_line_MHz": 3.96}, "La2": {"Vzz_1e21_V_per_m2": 4.94, "asymmetry": 0.67, "isotope": "139La", "quadrupole_coupling_size_MHz": 24.6, "highest_NQR_line_MHz": 5.02}, "Ag": {"Vzz_1e21_V_per_m2": 0.33, "asymmetry": 0.48}, "Al1": {"Vzz_1e21_V_per_m2": -1.73, "asymmetry": 0.59, "Vzz_axis": "along c", "isotope": "27Al", "quadrupole_coupling_size_MHz": 6.12, "highest_NQR_line_MHz": 1.73}, "Al2": {"Vzz_1e21_V_per_m2": 1.81, "asymmetry": 0.74, "Vzz_axis": "at 72° to its shortest bond (to Al)", "isotope": "27Al", "quadrupole_coupling_size_MHz": 6.41, "highest_NQR_line_MHz": 1.77}, "Al3": {"Vzz_1e21_V_per_m2": 0.91, "asymmetry": 0.3, "Vzz_axis": "at 85° to its shortest bond (to Ag)", "isotope": "27Al", "quadrupole_coupling_size_MHz": 3.21, "highest_NQR_line_MHz": 0.948}}}, "structure": {"cell": {"a": 4.471, "b": 10.207, "c": 12.949}, "sites": [["La", "2a", 0, 0, 0], ["La", "4i", 0, 0, 0.3132], ["Ag", "4h", 0, 0.2193, 0.5], ["Al", "2d", 0.5, 0, 0.5], ["Al", "8l", 0, 0.276, 0.1298], ["Al", "8l", 0, 0.3679, 0.3344]], "relaxed_in": "r²SCAN", "starting_structure": "a calculated one from the Alexandria database"}, "ground_state": {"method": "r²SCAN", "program": "dft", "energy_above_hull_meV_per_atom": 54, "magnetic_order": "none"}, "notes_on_the_results": {"notes": ["By Löwdin's projections, Al1's p orbital along the axis of Vzz holds 0.75 electrons, and the two across it 0.74 each on average; Al2's p orbital along the axis of Vzz holds 0.68 electrons, and the two across it 0.79 each on average; Al3's p orbital along the axis of Vzz holds 0.72 electrons, and the two across it 0.78 each on average. These counts move charge from anions to cations, so they compare only between sites with like neighbours, and to about 0.03 electron. In our tests an imbalance of under 0.2 electron followed the gradient poorly.", "At La1, La2 and Ag, a coarser mesh of k-points may change the gradient by up to a quarter, or by 0.04 × 10²¹ V/m² where it is small."]}, "run_times": {"this_property": ["r²SCAN single point with electric field gradients, 2 runs (14 atoms): 8 s (288 k-points) and 16 s (675 k-points) on 16 vCPUs (AMD EPYC).", "r²SCAN single point (14 atoms, 288 k-points): 13 s on 16 vCPUs (AMD EPYC).", "Together these used 9.9 vCPU-minutes."]}}